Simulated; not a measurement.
{"formula": "V3Ir", "space_group": "Pm-3n", "property": "lattice thermal conductivity", "of": {"temperature_K": 600}, "method": {"name": "the phonons' Boltzmann equation with three-phonon, four-phonon and isotope scattering but none by electrons, and wave-like tunnelling between branches, on forces from r²SCAN", "program": "The DFT code, phono3py 4.13 and FourPhonon 1.3, with our own scripts for the force constants", "known_error": "In our test on six metals, against the lattice's part in published calculations that have the electrons' scattering, three came within 15% and three were about 2 to 4 times too high, and four carbides and nitrides that we checked for their high values were 4 to 9 times too high."}, "notes": ["The conductivity is a mean over directions, for the perfect lattice as it is at 0 K, whether or not that survives to this temperature.", "The force constants were fitted to the forces in 62 randomly displaced supercells, without the long-range forces of Born charges, which need a gap.", "In r²SCAN the crystal has no gap, or one of under 0.1 eV. Heat that electrons carry, which is most of a good metal's, is left out, and so is their scattering of phonons. In our test, InAs, InSb and black phosphorus, whose calculated gaps are under 0.1 eV, came within 13% of their measured conductivities. Cu, TiC and θ-TaN came within 15% of the lattice's part in published calculations that have that scattering, but W was 4 times as high. Al was about 2 to 3.5 times as high as published even without it.", "The strongest bonds set the cubic forces' share, which says little of a loosely held atom.", "The carriers' medians are weighted by the heat that each mode carries, and that of the free path needn't be the product of the other two. These medians follow whichever modes still carry the heat, so more scattering can raise them.", "Branches are counted from the lowest at each wavevector.", "The phonons' mesh has 1,331 wavevectors, and a listed mode's share of the heat is that of all its equivalent wavevectors together. The modes nearest Γ also stand for the longer waves that the mesh misses, so their shares, and those of the lowest frequencies, depend on the mesh.", "Tunnelling between branches is in the conductivity, and is left out of the shares of the heat and of the medians. Tunnelling isn't calculated again for any figure in grains, with one isotope or without four-phonon scattering.", "The grains' walls are taken to scatter every phonon.", "The heat capacity and the diffusivity too are the vibrations' alone.", "The supercells' electrons are smeared by 0.2 eV, which weakens any anomaly that comes from the Fermi surface.", "Wavevectors q are in the reciprocal axes of the conventional cell.", "The values leave out spin–orbit coupling."], "caution": "Some of these results are doubtful; see the notes after them.", "values": {"conductivity_W_per_m_K": 21, "isotopically_pure_conductivity_W_per_m_K": 21, "conductivity_in_100_nm_grains_W_per_m_K": 14, "lattice_thermal_diffusivity_mm2_per_s": 7.0, "isochoric_heat_capacity_MJ_per_m3_K": 3.0, "heat_carriers": {"median_free_path_nm": 30, "median_speed_km_per_s": 2.6, "median_lifetime_ps": 15, "percent_of_heat_capacity_that_carries_half_the_heat": 3.7}, "frequency_below_which_heat_is_carried_cm-1": {"50%": 106, "90%": 256}, "percent_of_heat_by_frequency_cm-1": {"0 to 50": 17, "50 to 100": 29, "100 to 150": 24, "150 to 200": 6, "200 to 250": 13, "250 to 300": 8, "over 300": 3}, "percent_of_heat_by_branch": {"1": 24, "2": 18, "3": 22, "4": 3, "5": 3, "6": 1, "7 to 24": 30}, "modes_that_carry_the_most_heat": [{"branch": 3, "at": "q = (1/11, 1/11, 0)", "equivalent_wavevectors": 12, "frequency_cm-1": 55, "speed_km_per_s": 5.9, "lifetime_ps": 42, "percent_of_heat": 4.0}, {"branch": 1, "at": "q = (1/11, 0, 0)", "equivalent_wavevectors": 6, "frequency_cm-1": 20, "speed_km_per_s": 3.2, "lifetime_ps": 190, "percent_of_heat": 3.1}, {"branch": 2, "at": "q = (1/11, 0, 0)", "equivalent_wavevectors": 6, "frequency_cm-1": 20, "speed_km_per_s": 3.2, "lifetime_ps": 190, "percent_of_heat": 3.1}, {"branch": 3, "at": "q = (1/11, 0, 0)", "equivalent_wavevectors": 6, "frequency_cm-1": 42, "speed_km_per_s": 6.4, "lifetime_ps": 47, "percent_of_heat": 3.0}, {"branch": 1, "at": "q = (1/11, 1/11, 0)", "equivalent_wavevectors": 12, "frequency_cm-1": 29, "speed_km_per_s": 3.1, "lifetime_ps": 92, "percent_of_heat": 2.4}, {"branch": 3, "at": "q = (2/11, 1/11, 1/11)", "equivalent_wavevectors": 24, "frequency_cm-1": 91, "speed_km_per_s": 5.0, "lifetime_ps": 20, "percent_of_heat": 2.0}, {"branch": 3, "at": "q = (1/11, 1/11, 1/11)", "equivalent_wavevectors": 8, "frequency_cm-1": 66, "speed_km_per_s": 5.5, "lifetime_ps": 39, "percent_of_heat": 1.9}, {"branch": 1, "at": "q = (2/11, 1/11, 0)", "equivalent_wavevectors": 24, "frequency_cm-1": 45, "speed_km_per_s": 3.0, "lifetime_ps": 49, "percent_of_heat": 1.9}], "heat_capacity_weighted_anharmonic_linewidth_percent_of_frequency": 0.36, "cubic_forces_at_classical_thermal_displacements_percent_of_harmonic": 13, "four_phonon_percent_of_heat_carrying_phonons_scattering": 7, "tunnelling_percent_of_conductivity": 2}, "structure": {"cell": {"a": 4.756}, "sites": [["V", "6c", 0.25, 0, 0.5], ["Ir", "2a", 0, 0, 0]], "relaxed_in": "r²SCAN", "starting_structure": "a measured one from the Crystallography Open Database"}, "ground_state": {"method": "r²SCAN", "program": "dft", "energy_above_hull_meV_per_atom": 0, "magnetic_order": "none"}, "notes_on_the_results": {"notes": ["Its phonons live so long that scattering by electrons, which is left out, may well dominate. So the conductivity may be several times too high, and fall too fast with temperature.", "The conductivity would be 9% higher without four-phonon scattering, and 2% lower in the relaxation-time approximation.", "Our own correction for the longest sound waves, which phono3py's mesh samples poorly, gives 8% of the conductivity.", "A separate calculation of its harmonic spectrum, by frozen waves, found no imaginary mode at its own wavevectors.", "The remaining notes are on the crystal's structure and ground state.", "Learned potentials relaxed some other structures of this formula and put them higher, and DFT didn't calculate them, so one may still be lower."]}, "run_times": {"this_property": ["Drawing of randomly displaced supercells: 1 s on 4 vCPUs (Intel Xeon).", "r²SCAN single point, 66 runs: from 13 s (24 atoms, 48 k-points) to 4.3 min (40 atoms, 128 k-points) on 16 vCPUs, summing to 47 min.", "phono3py and FourPhonon, phonon Boltzmann transport with three-phonon scattering and randomly sampled four-phonon processes, after a fit of force constants to given forces (8 atoms, 1,331 three-phonon q-points): 52 s on 16 vCPUs (AMD EPYC).", "Together these used 13 vCPU-hours."]}}